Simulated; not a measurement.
{"formula": "C14H14N4O4", "space_group": "P-1", "property": "refractive index and optical absorption", "method": {"name": "r²SCAN+rVV10 by independent particles, moved to HSE06's gap, without excitons, local fields, phonons or spin–orbit coupling", "program": "dft", "known_error": "In our tests on three crystals of molecules or rare-gas atoms the refractive index was 6 to 9% too high, partly because their relaxed cells are denser than the measured ones."}, "notes": ["Local fields, which are strong in a molecule or a molecular ion, would lower the index most along its bonds, and can halve the birefringence, though they hardly changed a carbonate's.", "The onsets rest on HSE06's gap, which is too narrow in such crystals, and leave out excitons, which lower a real edge and so take back much of that error, or reverse it. In our two tests, that gap lay 0.3 and 0.4 eV above the measured edge of absorption.", "Coordinates of k are in the reciprocal axes of the conventional cell."], "caution": "The crystal's structure or ground state is in some doubt; see the notes after the results.", "structure": {"cell": {"a": 4.62, "b": 8.541, "c": 8.823, "alpha": 107.24, "beta": 96.14, "gamma": 98.44}, "sites": [["C", "2i", 0.0413, 0.2437, 0.0329], ["C", "2i", 0.0421, 0.5187, 0.6997], ["C", "2i", 0.0647, 0.0906, 0.5148], ["C", "2i", 0.1646, 0.7889, 0.8719], ["C", "2i", 0.1721, 0.5254, 0.2147], ["C", "2i", 0.2147, 0.4029, 0.0782], ["C", "2i", 0.2881, 0.1155, 0.4079], ["H", "2i", 0.0632, 0.1496, 0.9236], ["H", "2i", 0.1105, 0.8411, 0.5051], ["H", "2i", 0.0917, 0.4288, 0.5948], ["H", "2i", 0.1723, 0.1514, 0.6397], ["H", "2i", 0.3047, 0.9107, 0.8998], ["H", "2i", 0.2972, 0.6515, 0.2501], ["H", "2i", 0.4446, 0.7104, 0.637], ["O", "2i", 0.3551, 0.0027, 0.3035], ["O", "2i", 0.4041, 0.275, 0.4394], ["N", "2i", 0.2047, 0.6725, 0.7407], ["N", "2i", 0.4175, 0.4294, 0.9749]], "relaxed_in": "r²SCAN+rVV10", "starting_structure": "a measured one from the Crystallography Open Database"}, "values": {"refractive_index_at_long_wavelengths": 1.78, "electronic_permittivity": 3.18, "refractive_index_at_589_nm": 1.84, "refractive_index_at_589_nm_by_polarisation": {"at 49° from a": 1.53, "at 45° from b": 1.86, "at 43° from a": 2.1}, "birefringence_at_long_wavelengths": 0.487, "birefringence_at_589_nm": 0.568, "abbe_number": 16, "onset_of_direct_absorption_at_1_per_μm_eV": 3.21, "onset_above_band_gap_eV": 0.07, "onset_of_direct_absorption_at_10_per_μm_eV": 4.08, "direct_absorption_at_589_nm_per_μm": 0, "efficiency_of_an_ideal_solar_cell_0.5_μm_thick_by_direct_absorption_percent": 1.9}, "ground_state": {"method": "r²SCAN+rVV10", "program": "dft", "energy_above_hull_meV_per_atom": 243, "magnetic_order": "none"}, "notes_on_the_results": {"notes": ["Every transition is moved up by 1.23 eV, which makes the least direct gap 3.18 eV, as in HSE06. The band gap in HSE06 is 3.14 eV, and without phonons nothing is absorbed between the two.", "The transition across r²SCAN+rVV10's least direct gap, at the zone-boundary point k = (0.5, −0.5, 0), is forbidden or nearly so: its Kane energy 2|p|²/m is under 0.01 eV. The first transition at that point whose mean Kane energy is 1 eV or more lies 0.98 eV higher.", "Some polarisation reaches 1 per μm at 3.19 eV, and at 4.17 eV all of them do, a spread of 0.98 eV. The first polarisation lies along a and the last at 35° from c, 63° apart. In between, the strongest absorption falls back to 0.54 per μm, at 3.67 eV.", "Up to 10 eV, the mean ε₂, smoothed by 0.1 eV, has 5 peaks, of which the lowest in energy and the most prominent are 5.0 at 4.2 eV, 3.2 at 6.7 eV, 2.1 at 8.3 eV and 1.7 at 9.6 eV.", "Sunlight (AM1.5G) offers 1.2 mA/cm² above the band gap of 3.14 eV, of which a film 500 nm thick on a mirror, with no reflection at its front, absorbs 0.7. With only the radiative loss of a perfect absorber with that gap, a film's efficiency would be 1.9%.", "The remaining notes are on the crystal's structure and ground state.", "Its volume ends 9% smaller than in the measured structure from which it began. The calculation leaves out thermal and zero-point expansion.", "In our tests on crystals of molecules, so narrow a gap in r²SCAN+rVV10 was typically 25 to 40% narrower than HSE06's, which may itself be too narrow."]}, "run_times": {"this_property": ["HSE06 single point with band energies (36 atoms, 40 k-points, bands at 5 k-points): 30 s on 16 vCPUs (AMD EPYC).", "r²SCAN+rVV10 single point with independent-particle optics (36 atoms, 54 k-points, 140 bands, k·p interpolation between the k-points): 30 s on 16 vCPUs (AMD EPYC).", "r²SCAN+rVV10 single point with independent-particle optics (36 atoms, 54 k-points, 1 k-point for the optics, 46 empty bands): 18 s on 16 vCPUs (AMD EPYC).", "Together these used 21 vCPU-minutes."]}}